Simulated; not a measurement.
{"formula": "C20H22F4O6S2", "space_group": "C2", "property": "orbital make-up of the electronic states", "method": {"name": "r²SCAN+rVV10, with Löwdin's projections of the states", "program": "our DFT code", "known_error": "In our tests on 61 crystals, our DFT code and VASP agreed within 0.05 eV on a centre and 1 point on a share nine times in ten, but another choice of orbitals often changes a share by 10 to 60% of itself, and typically moves a centre by 0.1 eV, or by 0.3 for an early metal's d and 0.7 for a metal's p."}, "notes": ["Our DFT code projects the states on free atoms' orbitals, made orthogonal by Löwdin's method, and our own script averages over energy, so counts and shares are approximate.", "A shell's centre is the mean energy of the middle 80% of its filled states, over all its element's atoms, and its marks are the means around their 10% and 90% points. Its count includes its share of the bonds, so a formally empty shell has one too.", "Energies are from the valence-band top, and states are counted down to −12 eV. A shell may have gaps between its marks, so its centre is a mean and needn't be a level. Weight in a distant band can pull a mark far out, and the centre too.", "The shares of the highest filled and the lowest empty state are means over any states that are degenerate with them. Those within 0.3 eV can differ, since a flatter band nearby can outweigh that state.", "The rest of the states lies in shells that aren't named, such as most elements' outer s, or in no orbital, as between the atoms.", "The remaining notes are on the crystal's structure and ground state.", "In a crystal of molecules, the gap in r²SCAN+rVV10 was typically 35 to 45% narrower than by G₀W₀ in our tests."], "caution": "Some of these results are doubtful; see the notes after them.", "structure": {"cell": {"a": 24.088, "b": 5.489, "c": 7.87, "beta": 96.44}, "sites": [["C", "4c", 0.0099, -0.0184, 0.0947], ["C", "4c", 0.0438, 0.2035, 0.1533], ["C", "4c", 0.0688, 0.1819, 0.3367], ["C", "4c", 0.159, 0.4053, 0.6645], ["C", "4c", 0.169, 0.1893, 0.7551], ["C", "4c", 0.1735, 0.7216, 0.1353], ["C", "4c", 0.2027, 0.5609, 0.6349], ["C", "4c", 0.2236, 0.1315, 0.8181], ["C", "4c", 0.2318, 0.7849, 0.2073], ["C", "4c", 0.2432, 1, 0.3007], ["H", "4c", 0.0176, 0.3654, 0.1386], ["H", "4c", 0.0257, 0.9666, 0.831], ["H", "4c", 0.0383, 0.1109, 0.4158], ["H", "4c", 0.1056, 0.0646, 0.349], ["H", "4c", 0.1346, 0.0711, 0.777], ["H", "4c", 0.1496, 0.6488, 0.2339], ["H", "4c", 0.1509, 0.8817, 0.0826], ["H", "4c", 0.1731, 0.583, 0.0357], ["H", "4c", 0.1942, 0.7301, 0.5661], ["H", "4c", 0.2093, 0.124, 0.3202], ["H", "4c", 0.2319, 0.965, 0.8905], ["O", "4c", 0.0523, 0.3392, 0.6714], ["O", "4c", 0.0847, 0.4268, 0.3921], ["O", "4c", 0.0858, 0.7491, 0.5953], ["S", "4c", 0.0903, 0.489, 0.5904], ["F", "4c", 0.0428, 0.773, 0.1276], ["F", "4c", 0.0872, 0.2348, 0.0499]], "relaxed_in": "r²SCAN+rVV10", "starting_structure": "a measured one from the Crystallography Open Database"}, "values": {"filled_shells": {"C 2p": {"electrons_per_atom": 2.8, "centre_eV": -4.29, "lower_mark_eV": -8.7, "upper_mark_eV": -0.7}, "H 1s": {"electrons_per_atom": 0.7, "centre_eV": -4.83, "lower_mark_eV": -9.6, "upper_mark_eV": -1.9}, "O 2p": {"electrons_per_atom": 4.7, "centre_eV": -3.21, "lower_mark_eV": -7.2, "upper_mark_eV": -1.3}, "S 3p": {"electrons_per_atom": 1.5, "centre_eV": -6.69, "lower_mark_eV": -10.2, "upper_mark_eV": -3.3}, "F 2p": {"electrons_per_atom": 5.3, "centre_eV": -4.12, "lower_mark_eV": -7.5, "upper_mark_eV": -1.6}}, "shares_within_0.3_eV_of_the_valence_band_top_percent": {"C 2p": 85, "O 2p": 9, "H 1s": 5, "the rest": 1}, "shares_within_0.3_eV_of_the_conduction_band_bottom_percent": {"C 2p": 80, "O 2p": 5, "S 3p": 4, "H 1s": 3, "the rest": 7}, "shares_of_the_highest_filled_state_percent": {"C 2p": 81, "O 2p": 12, "H 1s": 6, "the rest": 1}, "shares_of_the_lowest_empty_state_percent": {"C 2p": 81, "O 2p": 5, "S 3p": 4, "H 1s": 3, "the rest": 7}}, "ground_state": {"method": "r²SCAN+rVV10", "program": "our DFT code", "energy_above_hull_meV_per_atom": 248, "magnetic_order": "none"}, "notes_on_the_results": {"notes": ["What a shell has below the lowest energy that is counted, as in the 2s bands of N, O and F, is left out, so its count can be short. That limit may run through a band here, so the marks and centres of S 3p may depend on it.", "The remaining notes are on the crystal's structure and ground state.", "Its volume ends 7% smaller than in the measured structure from which it began. The calculation leaves out thermal and zero-point expansion."]}, "run_times": {"this_property": ["Our DFT code, r²SCAN+rVV10 single point with density of states (54 atoms, 100 k-points, 847-point k-mesh for the density of states): 6.8 min on 16 vCPUs (Intel Xeon)."]}}